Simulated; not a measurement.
{"formula": "RaEu2F8", "space_group": "C2/m", "property": "relaxed structure and formation energy", "method": {"name": "r²SCAN", "program": "our DFT code", "known_error": "On oxides and halides in our tests, it missed measured formation enthalpies by 0.07 eV per atom and volumes by 1% on average."}, "notes": ["DFT took every step of the relaxation. No distortion of lower symmetry was looked for, except any that an order of spins or orbitals brings, so the crystal may be unstable against one.", "The values with spin–orbit coupling rest on a further run, with no atom moved and the spins started along c. All the others leave it out. In our tests on six compounds, our DFT code and VASP differed by 0.01 eV per atom on average in the coupling's effect on the formation energy.", "The hull is built from a list of measured and predicted phases of these elements, in the same method. Most of those were relaxed by a learned potential and then loosely by DFT, which in a few left the potential's cell as it was.", "A label such as F1 counts that element's sites, in the structure's order.", "The formation energy is relative to bcc Ra, distorted bcc Eu (antiferromagnetic in r²SCAN) and F₂ molecules.", "Our list of phases has no other structure of this formula, so none was compared.", "Nearly all the compounds of Ra from which the hull is built are copies of like elements' compounds, so a missing competing phase is likelier than usual.", "r²SCAN puts Eu's filled 4f levels too high, which narrows the gap of a compound of divalent Eu or closes it, and its volume can be 5% too small. It also binds trivalent Eu too weakly, by about 0.6 eV for each Eu atom beyond its usual error, in our test against measurement.", "Radium has no stable isotope, so this crystal is radioactive.", "Beside the open 4f shell of trivalent Ce, Eu or Yb, the gap in r²SCAN usually opens at the 4f levels, and was 4 to 8 times too narrow in our tests on five oxides.", "r²SCAN can choose the wrong magnetic order, or give one to a crystal that really has none."], "caution": "Some of these results are doubtful; see the notes after them.", "structure": {"cell": {"a": 7.136, "b": 10.8, "c": 4.38, "beta": 99.27}, "sites": [["Ra", "2a", 0, 0, 0], ["Eu", "4h", 0, 0.3247, 0.5], ["F", "4g", 0, 0.261, 0], ["F", "4i", 0.3901, 0, 0.2265], ["F", "8j", 0.1864, 0.141, 0.5636]], "relaxed_in": "r²SCAN", "before_relaxation": {"source": "a guess, made by putting other elements into another crystal's structure, with its cell estimated from like compounds, by learned potentials and a fit to DFT's volumes", "space_group": "C2/m", "cell": {"a": 7.209, "b": 10.925, "c": 4.397, "beta": 99.54}, "sites": [["Ra", "2a", 0, 0, 0], ["Eu", "4h", 0, 0.3246, 0.5], ["F", "4g", 0, 0.2552, 0], ["F", "4i", 0.3843, 0, 0.2171], ["F", "8j", 0.1872, 0.1386, 0.5682]]}}, "values": {"formation_energy_eV_per_atom": -4.053, "energy_above_hull_meV_per_atom": 0, "cohesive_energy_eV_per_atom": 5.22, "band_gap_eV": 1.0, "gap_is_direct": false, "least_direct_gap_eV": 1.02, "density_g_per_cm3": 6.8, "volume_Å3_per_atom": 15.14, "magnetic_order": "antiferromagnetic", "kind_of_order_is_decided_in_this_method": false, "net_moment_μB_per_formula_unit": 0.0, "formation_energy_with_spin_orbit_eV_per_atom": -4.065, "band_gap_with_spin_orbit_eV": 0.9, "dimensions_of_bonding": 3, "is_polar": false, "nearest_neighbours_Å": {"Eu–F": 2.3, "Ra–F": 2.8}, "neighbours": {"Ra": "12 F at 2.80 to 3.02 Å [RaF₁₂ cuboctahedron]", "Eu": "8 F at 2.30 to 2.38 Å", "F1": "2 Eu at 2.30 Å (145° apart) and 1 Ra at 2.82 Å", "F2": "2 Eu at 2.31 Å (110° apart) and 1 Ra at 2.80 Å", "F3": "2 Eu at 2.33 and 2.38 Å (113° apart) and 2 Ra at 2.93 and 3.02 Å"}, "shortest_distances_of_other_pairs_Å": {"Eu–Eu": 3.79}, "lowest_mixture_of_other_formulas": [{"formula": "RaEuF5", "space_group": "C2/c", "share_of_atoms": 0.636, "formation_energy_eV_per_atom": -4.06, "structure_is_by_analogy": true}, {"formula": "EuF3", "space_group": "P6_3cm", "share_of_atoms": 0.364, "formation_energy_eV_per_atom": -3.995, "structure_is_by_analogy": true}], "energy_above_that_mixture_meV_per_atom": -17}, "notes_on_the_results": {"notes": ["The lowest orders that were compared lie within 1 meV per magnetic atom of each other, so in this method the crystal would order only below about 10 K, if at all, unless other pairs of spins couple more strongly.", "Through its 12 F, Ra shares faces with 2 Ra and 4 Eu, edges with 4 Eu, and corners with 4 Eu. Through its 8 F, Eu shares faces with 2 Ra, edges with 2 Ra and 3 Eu, and corners with 2 Ra and 2 Eu.", "The EuF₃ in the mixture lies 3 meV per atom below a measured form, which is in space group Pnma (COD 1532444).", "The relaxed crystal is itself among the listed phases, one built by analogy with a form of BaY₂F₈.", "Its Eu has a moment of about 6 μB, which marks it as trivalent, or nearly so. The real trivalent ion has no moment in its ground state, since its orbital moment, which is left out here, cancels its spin. r²SCAN also puts its one empty majority-spin 4f level at or just above the Fermi level, which closes any real gap or makes it far too narrow.", "The magnetic order is undecided, since the lowest states are too close to rank with confidence.", "The gap depends on the order: in r²SCAN and on the same k-points, another state, with a net moment of 12.0 μB per formula unit, has a gap that is 0.07 eV narrower.", "The band gap is indirect, from Γ to the zone-boundary point k = (0.5, 0.5, 0). The least direct gap lies at Γ. Here k is in the reciprocal axes of the conventional cell."]}, "run_times": {"relaxation_and_ground_state": ["Our DFT code, r²SCAN single point, 5 runs (11 atoms, spin-polarised): from 20 s to 36 s (both of those: 80 k-points, light settings) on 4 vCPUs (AMD EPYC), summing to 2.1 min.", "Our DFT code, r²SCAN single point, 13 runs (spin-polarised): from 15 s (22 atoms, 40 k-points, light settings) to 1.9 min (11 atoms, 288 k-points) on 16 vCPUs (Intel Xeon), summing to 8.3 min.", "Our DFT code, r²SCAN relaxation (11 atoms, 120 k-points, spin-polarised, 6 steps): 65 s on 16 vCPUs (Intel Xeon).", "Our DFT code, r²SCAN single point with band energies, 2 runs (11 atoms, 288 k-points, spin-polarised): 53 s (bands at 52 k-points) and 2.0 min (bands at 231 k-points) on 16 vCPUs.", "Our DFT code, r²SCAN single point with band energies (11 atoms, 80 k-points, bands at 14 k-points, spin-polarised): 2.9 min on 4 vCPUs (Intel Xeon).", "Our DFT code, r²SCAN+SOC single point with band energies (11 atoms, 80 k-points, bands at 14 k-points): 5.3 min on 16 vCPUs (Intel Xeon).", "Together these used 5.0 vCPU-hours."]}}